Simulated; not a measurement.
{"series": "Al in place of Cu at the asymmetric 37° boundary (-4 -3 5)/(-1 0 1) of CuAl2 (θ phase)", "what_changes": "the coverage", "about": "These values are gathered from the members' own records, and the series may have further members that aren't given here. A pair of members is compared in the methods that have both. The methods disagree on it if two put it in opposite orders, each by more than any stated margin, and it's otherwise too close to tell if one is within that margin. Signs are counted likewise. A percentage is null where the mean size is within the margin. Agreement between methods doesn't show that they're right.", "quantities": [{"quantity": "the added specific resistance at 300 K, in fΩ m²", "methods_and_checks": ["Plane-wave DFT, of one flat boundary in a small repeat, which r²SCAN relaxed from learned potentials' proposals. Clean, it has about 0.64 fΩ m² in r²SCAN. A resistance is from the Landauer transmission, and leaves out the perfect crystals' ballistic one. We found no usable measurement of what a known amount of an impurity adds to a boundary's resistance. On elemental metals' clean boundaries this method missed its lab check, as in earlier studies, since real polycrystals resisted up to several times as much. These energies haven't been compared with measurements."], "members": [{"member": "1.73 per nm²", "note": "The added resistance includes any change of the host's own form, which wasn't told apart from the guests' effect. ", "r²SCAN": -0.049, "PBEsol": -0.041, "LAK": -0.054}, {"member": "3.47 per nm²", "note": "The added resistance includes any change of the host's own form, which wasn't told apart from the guests' effect. ", "r²SCAN": -0.065, "PBEsol": -0.056, "LAK": -0.069}, {"member": "6.94 per nm²", "note": "The added resistance includes any change of the host's own form, which wasn't told apart from the guests' effect. Fewer than two of the independent searches ended on a form that r²SCAN puts within 0.03 J/m² of this one, so a lower one may well exist. In PBEsol: a crystal's potential in the slab strays from its bulk's by over 0.15 eV somewhere, so the slab may be too short.", "r²SCAN": 0.002, "PBEsol": 0.006, "LAK": 0.0}], "agreement": {"margin": 0.01, "all methods": {"on_each_member's_sign": {"agree": 2, "disagree": 0, "too_close_to_tell": 1}, "on_each_pair's_order": {"agree": 3, "disagree": 0}}, "PBEsol against r²SCAN": {"on_each_member's_sign": {"agree": 2, "disagree": 0, "too_close_to_tell": 1}, "on_each_pair's_order": {"agree": 3, "disagree": 0}, "mean_difference": 0.007, "mean_absolute_difference_as_percent_of_the_mean_size": 18.1, "mean_absolute_difference_in_changes_between_members_as_percent_of_their_mean_size": 7.5}, "LAK against r²SCAN": {"on_each_member's_sign": {"agree": 2, "disagree": 0, "too_close_to_tell": 1}, "on_each_pair's_order": {"agree": 3, "disagree": 0}, "mean_difference": -0.00367, "mean_absolute_difference_as_percent_of_the_mean_size": 9.5, "mean_absolute_difference_in_changes_between_members_as_percent_of_their_mean_size": 4.5}}}, {"quantity": "the segregation energy from the bulk, in eV for each guest, which favours the boundary if negative", "methods_and_checks": ["Plane-wave DFT, of one flat boundary in a small repeat, which r²SCAN relaxed from learned potentials' proposals. Clean, it has about 0.64 fΩ m² in r²SCAN. A resistance is from the Landauer transmission, and leaves out the perfect crystals' ballistic one. We found no usable measurement of what a known amount of an impurity adds to a boundary's resistance. On elemental metals' clean boundaries this method missed its lab check, as in earlier studies, since real polycrystals resisted up to several times as much. These energies haven't been compared with measurements."], "members": [{"member": "1.73 per nm²", "note": "The added resistance includes any change of the host's own form, which wasn't told apart from the guests' effect. ", "r²SCAN": -0.59, "PBEsol": -0.66, "RPBE": -0.5}, {"member": "3.47 per nm²", "note": "The added resistance includes any change of the host's own form, which wasn't told apart from the guests' effect. ", "r²SCAN": -0.47, "PBEsol": -0.52, "RPBE": -0.39}, {"member": "6.94 per nm²", "note": "The added resistance includes any change of the host's own form, which wasn't told apart from the guests' effect. Fewer than two of the independent searches ended on a form that r²SCAN puts within 0.03 J/m² of this one, so a lower one may well exist. In PBEsol: a crystal's potential in the slab strays from its bulk's by over 0.15 eV somewhere, so the slab may be too short.", "r²SCAN": -0.29, "PBEsol": -0.31, "RPBE": -0.22}], "agreement": {"margin": 0.1, "all methods": {"on_each_member's_sign": {"agree": 3, "disagree": 0}, "on_each_pair's_order": {"agree": 3, "disagree": 0}}, "PBEsol against r²SCAN": {"on_each_member's_sign": {"agree": 3, "disagree": 0}, "on_each_pair's_order": {"agree": 3, "disagree": 0}, "mean_difference": -0.0467, "mean_absolute_difference_as_percent_of_the_mean_size": 10.4, "mean_absolute_difference_in_changes_between_members_as_percent_of_their_mean_size": 16.7}, "RPBE against r²SCAN": {"on_each_member's_sign": {"agree": 3, "disagree": 0}, "on_each_pair's_order": {"agree": 3, "disagree": 0}, "mean_difference": 0.08, "mean_absolute_difference_as_percent_of_the_mean_size": 17.8, "mean_absolute_difference_in_changes_between_members_as_percent_of_their_mean_size": 6.7}}}]}